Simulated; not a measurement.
{"formula": "AgZnAsO4", "space_group": "I-4", "property": "point defect", "of": {"defect": "Mn on Zn's site"}, "method": {"name": "HSE06 supercell at one k-point, with the atoms held where r²SCAN left them after a search in PBEsol, and corrected for its size", "program": "VASP 6.6.1, with our DFT code for the band gap and the permittivities, and pydefect 0.10.1 for the correction", "known_error": "Twelve levels of V to Ni in five semiconductors, none an oxide or halide, lay 0.2 eV too near the valence band on average and up to 0.75."}, "notes": ["Charges from +3 to −1 were calculated, in a supercell of 56 atoms whose images lie 10.1 Å apart. There, at one mean-value k-point, away from Γ, VASP relaxed 26 defect structures with PBEsol, and then, with r²SCAN, the best at each charge that the defect held. A relaxation stops, often at its first step in the second functional, once it is predicted to gain under 4 meV more in the first or 8 meV in the second, and that gain is counted. One that runs out of steps may have up to 50 meV left. The size correction (after Kumagai and Oba) uses a static permittivity of 7.1 to 8.9 by axis.", "Where Mn has a partly filled d or f shell, its levels are less sure, since its structures and spins come from semilocal functionals, and a hybrid too can misplace such a shell.", "Only the nearest neighbours are listed, so longer bonds may be left out.", "The remaining notes are on the crystal's structure and ground state.", "r²SCAN puts Cu's and Ag's filled d levels too high, so such a compound's gap is typically 0.8 to 1.5 eV too narrow, and can close."], "caution": "Some of these results are doubtful; see the notes after them.", "values": {"host_band_gap_eV": 2.8, "stable_charges": [1, 0], "transition_levels": [{"charges": "+1/0", "above_valence_band_eV": 0.56, "below_conduction_band_eV": 2.25}]}, "structure": {"cell": {"a": 5.048, "c": 8.002}, "sites": [["Ag", "2a", 0, 0, 0], ["Zn", "2c", 0, 0.5, 0.25], ["As", "2b", 0, 0, 0.5], ["O", "8g", 0.1661, 0.2216, 0.3805]], "relaxed_in": "r²SCAN", "starting_structure": "a calculated one from the Alexandria database"}, "ground_state": {"method": "r²SCAN", "program": "our DFT code", "energy_above_hull_meV_per_atom": 19, "magnetic_order": "none"}, "notes_on_the_results": {"notes": ["VASP then ran HSE06 on three of the defect's structures and on the perfect cell, with the atoms held. Those are the states that were stable in r²SCAN or might become so, with any other spin that lay lowest in PBEsol but that neither of the two could hold, and the hybrid hasn't tested any other charge. The valence-band top is the perfect cell's highest level, moved by r²SCAN's step from its k-point to the true top, and the gap of 2.8 eV is HSE06's by our DFT code.", "As the Fermi level rises through the gap, the defect's charge goes from +1 to 0. (+1/0) lies 0.56 eV above the valence-band top and 2.25 eV below the conduction-band bottom. No negative state was found to be stable in the gap.", "Counting from the valence-band top, the study from r²SCAN's energies, in the same gap, has (+1/0) at 0.99 eV.", "At a charge of +1, with four unpaired electrons and 95% of the atoms' spin on one Mn, it has 4 O at 1.88 to 1.91 Å, where Zn had 4 O at 1.94 Å. At a charge of 0, with five unpaired electrons and 96% of the atoms' spin on one Mn, it has 4 O at 2.01 Å, where Zn had 4 O at 1.94 Å.", "In HSE06 some of the charge is in a band at a charge of −1, so that state is left out.", "HSE06 often makes so wide a gap too narrow, by a few tenths of an eV or, in the widest, by over 2 eV, so levels may lie further from one edge or both than is given, and one just inside the true gap may be missed."]}, "run_times": {"this_property": ["Our DFT code, r²SCAN single point (7 atoms, 5×5×5 k-mesh): 6 s on 4 vCPUs (Intel Xeon).", "Our DFT code, HSE06 single point with band energies (7 atoms, 6×6×6 k-mesh, bands at 1 k-point): 33 s on 16 vCPUs (Intel Xeon).", "Our DFT code, r²SCAN single point with band energies (7 atoms, 6×6×6 k-mesh, bands at 4 k-points): 8 s on 4 vCPUs (Intel Xeon).", "Our DFT code, r²SCAN DFPT Γ-point phonons, permittivity and Born charges with their ground state (7 atoms, 144 k-points, further k-points of its own for the field's response): 30 s on 16 vCPUs (AMD EPYC).", "pydefect, finite-size charge corrections, 31 runs: 1 to 3 s each on 4 vCPUs (AMD EPYC), summing to 81 s.", "Its runs, timed or not, include those on the perfect crystal, and the semilocal search for the defect's structures."]}}